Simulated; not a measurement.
{"formula": "Ba2N2Te", "space_group": "C2/c", "property": "a calculation that gave no result", "of": {"calculation": "magnetocrystalline anisotropy", "settings": {"functional": "r2SCAN", "self-consistent": false}}, "method": {"name": "magnetocrystalline anisotropy, for the crystal as relaxed in r²SCAN+rVV10", "program": "dft"}, "notes": ["The remaining notes are on the crystal's structure and ground state.", "r²SCAN+rVV10 can choose the wrong magnetic order, or give one to a crystal that really has none."], "caution": "The crystal's structure or ground state is in some doubt; see the notes after the results.", "structure": {"cell": {"a": 15.527, "b": 4.64, "c": 7.941, "beta": 101.88}, "sites": [["Ba", "8f", 0.1413, 0.2161, 0.1394], ["N", "8f", 0.2312, 0.3524, 0.5263], ["Te", "4e", 0, 0.7195, 0.25]], "relaxed_in": "r²SCAN+rVV10", "starting_structure": "a calculated one from the Alexandria database"}, "ground_state": {"method": "r²SCAN+rVV10", "program": "dft", "energy_above_hull_meV_per_atom": 78, "magnetic_order": "antiferromagnetic"}, "notes_on_the_results": {"notes": ["The anisotropy is not settled, since second variation couldn't be solved, and self-consistent runs alone aren't made for an order of so low a symmetry. The finest k-mesh has 36 points, with a smearing of 0.05 eV.", "The remaining notes are on the crystal's structure and ground state.", "In its magnetic order, a distortion shifts atoms by up to 0.01 Å, which is averaged out in the structure that is given.", "Where a spin is spread over several atoms, as here, the gap in r²SCAN+rVV10 was typically about half of HSE06's in our tests."]}, "run_times": {"this_calculation": ["r²SCAN single point with force-theorem magnetic anisotropy, stopped by an error (20 atoms, 36 k-points, spin-polarised): 4.7 min on 16 vCPUs (Intel Xeon).", "r²SCAN single point (20 atoms, 36 k-points, spin-polarised): 28 s on 16 vCPUs (Intel Xeon).", "pymatgen, Ewald sums of magnetic dipoles: 1 s on 4 vCPUs (AMD EPYC).", "Together these used 83 vCPU-minutes."]}}